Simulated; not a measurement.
{"formula": "Mn3B7O13Br", "space_group": "F-43c", "property": "orbital make-up of the electronic states", "method": {"name": "r²SCAN+U (U = 1.7 eV on Mn), with Löwdin's projections of the states", "program": "our DFT code", "known_error": "In our tests on eleven compounds of Cr to Ni, VASP's U, which acts on other orbitals than our DFT code's, gave the d states 1 to 9 points more of the valence edge, in one made the lowest empty state another band's, and moved the d states' centre up by up to 0.4 eV and the anion's p down by up to 0.6 in the five where those were compared, while another choice of orbitals often changes a share by 10 to 60% of itself."}, "notes": ["Our DFT code projects the states on free atoms' orbitals, made orthogonal by Löwdin's method, and our own script averages over energy, so counts and shares are approximate.", "A shell's centre is the mean energy of the middle 80% of its filled states, over all its element's atoms, and its marks are the means around their 10% and 90% points. Its count includes its share of the bonds, so a formally empty shell has one too.", "What a shell has below the lowest energy that is counted, as in the 2s bands of N, O and F, is left out, so its count can be short.", "Energies are from the valence-band top, and states are counted down to −12 eV. A shell may have gaps between its marks, so its centre is a mean and needn't be a level. Weight in a distant band can pull a mark far out, and the centre too.", "The U lowers the filled states of the shell that it acts on and raises the empty ones, so these figures depend on its size.", "The shares of the highest filled and the lowest empty state are means over any states that are degenerate with them. Those within 0.3 eV can differ, since a flatter band nearby can outweigh that state.", "The rest of the states lies in shells that aren't named, such as most elements' outer s, or in no orbital, as between the atoms. At the lowest empty state it is so large that the named shells are a poor description. Most metals' empty p shells aren't projected on, so their neighbours' counts and shares take in part of that weight.", "These states are calculated without spin–orbit coupling, which would split Br 4p.", "The remaining notes are on the crystal's structure and ground state.", "A real form can lie above another if it is made at high pressure or temperature. DFT can also misrank two forms, as r²SCAN puts rutile above anatase, and hcp Co above bcc.", "In our tests on oxides of divalent Mn or Ni, the gap in r²SCAN with a U was mostly too narrow, by up to 1.8 eV.", "r²SCAN+U can choose the wrong magnetic order, or give one to a crystal that really has none."], "structure": {"cell": {"a": 12.272}, "sites": [["Mn", "24c", 0, 0.25, 0.25], ["B", "24d", 0.25, 0, 0], ["B", "32e", 0.0796, 0.0796, 0.0796], ["O", "8a", 0, 0, 0], ["O", "96h", 0.0219, 0.0943, 0.1799], ["Br", "8b", 0.25, 0.25, 0.25]], "relaxed_in": "r²SCAN+U (U = 1.7 eV on Mn)", "starting_structure": "a calculated one from the Materials Project"}, "values": {"filled_shells": {"Mn 3d": {"electrons_per_atom": 5.2, "centre_eV": -2.57, "lower_mark_eV": -4.6, "upper_mark_eV": -0.6}, "B 2p": {"electrons_per_atom": 1.1, "centre_eV": -6.87, "lower_mark_eV": -8.9, "upper_mark_eV": -3.7}, "O 2p": {"electrons_per_atom": 5.0, "centre_eV": -4.66, "lower_mark_eV": -8.7, "upper_mark_eV": -1.7}, "Br 4p": {"electrons_per_atom": 5.7, "centre_eV": -2.32, "lower_mark_eV": -3.8, "upper_mark_eV": -1.2}}, "shares_within_0.3_eV_of_the_valence_band_top_percent": {"Mn 3d": 56, "O 2p": 37, "B 2p": 1, "the rest": 6}, "shares_within_0.3_eV_of_the_conduction_band_bottom_percent": {"Mn 3d": 70, "Br 4p": 2, "O 2p": 2, "B 2p": 1, "the rest": 25}, "shares_of_the_highest_filled_state_percent": {"Mn 3d": 54, "O 2p": 39, "B 2p": 1, "Br 4p": 1, "the rest": 6}, "shares_of_the_lowest_empty_state_percent": {"Mn 3d": 44, "O 2p": 3, "Br 4p": 1, "the rest": 52}}, "ground_state": {"method": "r²SCAN+U", "program": "our DFT code", "energy_above_hull_meV_per_atom": 8, "magnetic_order": "antiferromagnetic"}, "notes_on_the_results": {"notes": ["The remaining notes are on the crystal's structure and ground state.", "The crystal lies 8 meV per atom above another structure of this formula, one from the Materials Project in space group Pca2_1."]}, "run_times": {"this_property": ["Our DFT code, r²SCAN+U single point with density of states (48 atoms, 4×4×4 k-mesh, 8×8×8 k-mesh for the density of states, spin-polarised): 5.6 min on 16 vCPUs (AMD EPYC)."]}}